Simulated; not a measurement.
{"series": "Core levels after a step on α-cristobalite SiO₂(101) with 4.9 single silanols per nm²: Hf(MeCp)₂Me(OMe) binds at O–H and loses L as HL", "what_changes": "which ligand L reacts", "about": "These values are gathered from the members' own records, and the series may have further members that aren't given here. A pair of members is compared in the methods that have both. The methods disagree on it if two put it in opposite orders, each by more than any stated margin, and it's otherwise too close to tell if one is within that margin. Signs are counted likewise. A percentage is null where the mean size is within the margin. Agreement between methods doesn't show that they're right.", "quantities": [{"quantity": "Hf 4f7/2 binding energy from the clean face's vacuum level, in eV", "methods_and_checks": ["Plane-wave PAW DFT in VASP 6.6.1, as the difference of total energies with and without a core hole, corrected on a surface for the hole's periodic images. Each functional takes the same structure, which r²SCAN+rVV10 in our DFT code relaxed, mostly from a learned potential's proposal. Each element's binding energies are tied to one measured line, so the functionals' agreement on their size shows little, and it's their changes between members that test them. The runs have a frozen core, and on our test molecules r²SCAN's 2p shifts of Al, Si, P and S were on average 6 to 7% larger than all-electron PySCF's, by up to 0.6 eV, and some metals' were off by as large a share or more. A small shift whose initial- and final-state parts nearly cancel can be off by a larger one. A member with unlike atoms of an element gives the sort that its note names. Unless the quantity names an element, that atom can be of another element from one member to the next, as the one that binds comes first. Outside metals each face has its own zero, its vacuum level, so a change of binding energy between faces includes that of their potentials, and spectra wouldn't show it as it stands. Members can differ in their site and coverage, and their own records have the known errors."], "members": [{"member": "Me", "note": "4f7/2 of Hf in C13H17HfO, bonded to O and 10 C, and to O of the surface; its sort is unchecked against measurements", "r²SCAN": 21.87, "HSE06": 21.78, "PBEsol": 21.58}, {"member": "MeCp", "note": "4f7/2 of Hf in C8H13HfO, bonded to O and 6 C, and to O of the surface; its sort is unchecked against measurements", "r²SCAN": 21.54, "HSE06": 21.47, "PBEsol": 21.26}, {"member": "OMe", "note": "4f7/2 of Hf in C13H17Hf, bonded to 11 C, and to O of the surface; its sort is unchecked against measurements", "r²SCAN": 21.33, "HSE06": 21.2, "PBEsol": 21.08}], "agreement": {"margin": 0.1, "all methods": {"on_each_member's_sign": {"agree": 3, "disagree": 0}, "on_each_pair's_order": {"agree": 3, "disagree": 0}}, "HSE06 against r²SCAN": {"on_each_member's_sign": {"agree": 3, "disagree": 0}, "on_each_pair's_order": {"agree": 3, "disagree": 0}, "mean_difference": -0.0967, "mean_absolute_difference_as_percent_of_the_mean_size": 0.4, "mean_absolute_difference_in_changes_between_members_as_percent_of_their_mean_size": 11.1}, "PBEsol against r²SCAN": {"on_each_member's_sign": {"agree": 3, "disagree": 0}, "on_each_pair's_order": {"agree": 3, "disagree": 0}, "mean_difference": -0.273, "mean_absolute_difference_as_percent_of_the_mean_size": 1.3, "mean_absolute_difference_in_changes_between_members_as_percent_of_their_mean_size": 7.4}}}, {"quantity": "O 1s binding energy from the clean face's vacuum level, in eV", "methods_and_checks": ["Plane-wave PAW DFT in VASP 6.6.1, as the difference of total energies with and without a core hole, corrected on a surface for the hole's periodic images. Each functional takes the same structure, which r²SCAN+rVV10 in our DFT code relaxed, mostly from a learned potential's proposal. Each element's binding energies are tied to one measured line, so the functionals' agreement on their size shows little, and it's their changes between members that test them. The runs have a frozen core, and on our test molecules r²SCAN's 2p shifts of Al, Si, P and S were on average 6 to 7% larger than all-electron PySCF's, by up to 0.6 eV, and some metals' were off by as large a share or more. A small shift whose initial- and final-state parts nearly cancel can be off by a larger one. A member with unlike atoms of an element gives the sort that its note names. Unless the quantity names an element, that atom can be of another element from one member to the next, as the one that binds comes first. Outside metals each face has its own zero, its vacuum level, so a change of binding energy between faces includes that of their potentials, and spectra wouldn't show it as it stands. Members can differ in their site and coverage, and their own records have the known errors."], "members": [{"member": "Me", "note": "1s of O in C13H17HfO, bonded to C and Hf; its sort is unchecked against measurements", "r²SCAN": 537.1, "HSE06": 537.05, "PBEsol": 537.24}, {"member": "MeCp", "note": "1s of O in C8H13HfO, bonded to C and Hf; its sort is unchecked against measurements", "r²SCAN": 537.22, "HSE06": 537.18, "PBEsol": 537.35}], "agreement": {"margin": 0.1, "all methods": {"on_each_member's_sign": {"agree": 2, "disagree": 0}, "on_each_pair's_order": {"agree": 1, "disagree": 0}}, "HSE06 against r²SCAN": {"on_each_member's_sign": {"agree": 2, "disagree": 0}, "on_each_pair's_order": {"agree": 1, "disagree": 0}, "mean_difference": -0.045, "mean_absolute_difference_as_percent_of_the_mean_size": 0.0, "mean_absolute_difference_in_changes_between_members_as_percent_of_their_mean_size": 8.3}, "PBEsol against r²SCAN": {"on_each_member's_sign": {"agree": 2, "disagree": 0}, "on_each_pair's_order": {"agree": 1, "disagree": 0}, "mean_difference": 0.135, "mean_absolute_difference_as_percent_of_the_mean_size": 0.0, "mean_absolute_difference_in_changes_between_members_as_percent_of_their_mean_size": 8.3}}}, {"quantity": "C 1s binding energy from the clean face's vacuum level, in eV", "methods_and_checks": ["Plane-wave PAW DFT in VASP 6.6.1, as the difference of total energies with and without a core hole, corrected on a surface for the hole's periodic images. Each functional takes the same structure, which r²SCAN+rVV10 in our DFT code relaxed, mostly from a learned potential's proposal. Each element's binding energies are tied to one measured line, so the functionals' agreement on their size shows little, and it's their changes between members that test them. The runs have a frozen core, and on our test molecules r²SCAN's 2p shifts of Al, Si, P and S were on average 6 to 7% larger than all-electron PySCF's, by up to 0.6 eV, and some metals' were off by as large a share or more. A small shift whose initial- and final-state parts nearly cancel can be off by a larger one. A member with unlike atoms of an element gives the sort that its note names. Unless the quantity names an element, that atom can be of another element from one member to the next, as the one that binds comes first. Outside metals each face has its own zero, its vacuum level, so a change of binding energy between faces includes that of their potentials, and spectra wouldn't show it as it stands. Members can differ in their site and coverage, and their own records have the known errors."], "members": [{"member": "Me", "note": "1s of C in C13H17HfO, bonded to H, 2 C and Hf; its sort is unchecked against measurements", "r²SCAN": 290.11, "HSE06": 290.2, "PBEsol": 290.16}, {"member": "MeCp", "note": "1s of C in C8H13HfO, bonded to 3 H and O; its sort is unchecked against measurements", "r²SCAN": 291.92, "HSE06": 291.93, "PBEsol": 291.84}, {"member": "OMe", "note": "1s of C in C13H17Hf, bonded to H, 2 C and Hf; its sort is unchecked against measurements", "r²SCAN": 290.01, "HSE06": 290.1, "PBEsol": 290.07}], "agreement": {"margin": 0.1, "all methods": {"on_each_member's_sign": {"agree": 3, "disagree": 0}, "on_each_pair's_order": {"agree": 2, "disagree": 0, "too_close_to_tell": 1}}, "HSE06 against r²SCAN": {"on_each_member's_sign": {"agree": 3, "disagree": 0}, "on_each_pair's_order": {"agree": 2, "disagree": 0, "too_close_to_tell": 1}, "mean_difference": 0.0633, "mean_absolute_difference_as_percent_of_the_mean_size": 0.0, "mean_absolute_difference_in_changes_between_members_as_percent_of_their_mean_size": 4.2}, "PBEsol against r²SCAN": {"on_each_member's_sign": {"agree": 3, "disagree": 0}, "on_each_pair's_order": {"agree": 2, "disagree": 0, "too_close_to_tell": 1}, "mean_difference": 0.01, "mean_absolute_difference_as_percent_of_the_mean_size": 0.0, "mean_absolute_difference_in_changes_between_members_as_percent_of_their_mean_size": 7.3}}}, {"quantity": "shift from the substrate's own line, of a surface atom that the species has changed, in eV", "methods_and_checks": ["Plane-wave PAW DFT in VASP 6.6.1, as the difference of total energies with and without a core hole, corrected on a surface for the hole's periodic images. Each functional takes the same structure, which r²SCAN+rVV10 in our DFT code relaxed, mostly from a learned potential's proposal. Each element's binding energies are tied to one measured line, so the functionals' agreement on their size shows little, and it's their changes between members that test them. The runs have a frozen core, and on our test molecules r²SCAN's 2p shifts of Al, Si, P and S were on average 6 to 7% larger than all-electron PySCF's, by up to 0.6 eV, and some metals' were off by as large a share or more. A small shift whose initial- and final-state parts nearly cancel can be off by a larger one. A member with unlike atoms of an element gives the sort that its note names. Unless the quantity names an element, that atom can be of another element from one member to the next, as the one that binds comes first. Outside metals each face has its own zero, its vacuum level, so a change of binding energy between faces includes that of their potentials, and spectra wouldn't show it as it stands. Members can differ in their site and coverage, and their own records have the known errors."], "members": [{"member": "Me", "note": "1s of surface O bonded to Si, and to Hf of the species; its sort is unchecked against measurements", "r²SCAN": -1.55, "HSE06": -1.57, "PBEsol": -1.44}, {"member": "MeCp", "note": "1s of surface O bonded to Si, and to Hf of the species; its sort is unchecked against measurements", "r²SCAN": -1.32, "HSE06": -1.34, "PBEsol": -1.25}, {"member": "OMe", "note": "1s of surface O bonded to Si, and to Hf of the species; its sort is unchecked against measurements", "r²SCAN": -1.53, "HSE06": -1.57, "PBEsol": -1.42}], "agreement": {"margin": 0.1, "all methods": {"on_each_member's_sign": {"agree": 3, "disagree": 0}, "on_each_pair's_order": {"agree": 2, "disagree": 0, "too_close_to_tell": 1}}, "HSE06 against r²SCAN": {"on_each_member's_sign": {"agree": 3, "disagree": 0}, "on_each_pair's_order": {"agree": 2, "disagree": 0, "too_close_to_tell": 1}, "mean_difference": -0.0267, "mean_absolute_difference_as_percent_of_the_mean_size": 1.8, "mean_absolute_difference_in_changes_between_members_as_percent_of_their_mean_size": 8.7}, "PBEsol against r²SCAN": {"on_each_member's_sign": {"agree": 3, "disagree": 0}, "on_each_pair's_order": {"agree": 2, "disagree": 0, "too_close_to_tell": 1}, "mean_difference": 0.0967, "mean_absolute_difference_as_percent_of_the_mean_size": 6.6, "mean_absolute_difference_in_changes_between_members_as_percent_of_their_mean_size": 17.4}}}]}